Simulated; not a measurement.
{"formula": "CsMnBr3", "space_group": "P6_3/mmc", "property": "the elastic constants, and the bulk, shear and Young's moduli", "method": {"name": "small strains, starting from the crystal as relaxed in vdW-DF-cx", "program": "VASP 6.6.1", "run_in": "vdW-DF-cx", "as_run": ["VASP strained the relaxed crystal, in vdW-DF-cx."], "in_general": "The cell is strained slightly along each independent direction, its atoms are relaxed, and the elastic constants are read from the stresses, in the ground state's own method and magnetic order. The moduli are Hill's means for a dense polycrystal at 0 K. They say how a perfect crystal gives at first, and nothing of when it yields or breaks. Our DFT code, VASP or ABINIT gives the forces and stresses, and our own scripts fit the constants to them. Outside our DFT code they also relax the atoms, and they correct VASP's stress for its cutoff."}, "notes": ["VASP strained the relaxed crystal, in vdW-DF-cx."], "structure": {"cell": {"a": 7.547, "c": 6.341}, "sites": [["Cs", "2c", "1/3", "2/3", 0.25], ["Mn", "2a", 0, 0, 0], ["Br", "6h", 0.8363, 0.6726, 0.25]], "relaxed_in": "vdW-DF-cx", "starting_structure": "a measured one from the Crystallography Open Database"}, "values": {"bulk_modulus_in_GPa": 16, "shear_modulus_in_GPa": 8, "Young's_modulus_in_GPa": 21}, "notes_on_the_results": {"notes": ["Elastic constants in GPa (atoms relaxed under strains of about 1%, x along a and y in the plane of a and b): C₁₁ = 30.4, C₁₂ = 9.5, C₁₃ = 5.8, C₃₃ = 40.9, C₄₄ = 4.7.", "A polycrystal, by Hill's mean: bulk modulus 15.9 GPa, shear modulus 8.3 GPa, Young's modulus 21.3 GPa, Poisson's ratio 0.28."]}, "run_times": {"this_calculation": ["The learned potential PET-OMat, finite-difference Hessian to precondition DFT's relaxation, 5 runs (10 atoms): 8 to 9 s each on 4 vCPUs (Intel Xeon), summing to 41 s.", "VASP, vdW-DF-cx relaxation in a fixed cell for the elastic constants, 5 runs (10 atoms, 80 k-points, spin-polarised): from 3.3 min (2 steps) to 8.4 min (3 steps) on 16 vCPUs, summing to 26 min.", "Together these used 7.0 vCPU-hours."]}}